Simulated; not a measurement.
{"material": "amorphous SiO₂/largely crystalline HfO₂ with an oxide layer of 50% Nb and 50% Zr, at 10.9×10¹⁴ cations/cm²", "family": "thinner and thicker dipole layers between amorphous silica and largely crystalline hafnia", "design": {"dopant": "Zr", "codopant": "Nb", "share": 50, "cations": 12}, "added_cations_1e14_per_cm2": {"Nb": 5.44, "Zr": 5.44}, "method": "Learned potentials made this structure. NEP89 quenched the two films, and PET-MAD relaxed them, and then, with every mass set to 25 u, melted the middle of the stack at 5000 K, held it at 3200 K for 4.5 ps, cooled it to 1400 K in 9 ps and then to 100 K, and relaxed it. r²SCAN at 500 eV (PAW, Γ point, dipole correction) then relaxed it for up to 12 steps, towards 0.12 eV/Å. Atoms tagged 0 stayed where the potentials put them, and those tagged 2 moved as one body. The undoped stacks' and crystalline oxides' values were calculated beforehand in the DFT code, with the same PAW files. A threshold shift is the vacuum step of a blank, which is the same stack with a layer of HfO₂, less this stack's. The blank's layer has as many cations as this one. What HSE06 adds to the blank is taken from a blank with eight. No cell was tested for whether bonds still join the silica to the hafnia.", "check_against_measurements": "At this dose the method failed its check. With La, Al and Y, mean shifts from the blank were 0.37 V off, where predicting no shift gives 0.29, though the three came out in the measured order. From the stack with no layer, which wasn't the check's zero, they were 0.20 V off. The measured values were interpolated or scaled from other doses, and the other elements and quantities are unchecked at this one. No measured shift was compared for Nb. No measured shift was compared for Zr.", "limits": "There is no silicon channel, gate metal or fixed charge, and the layer was put at the interface by hand. The potentials have no explicit long-range electrostatics. PET-MAD's energies favour large dipoles more than r²SCAN's do, so it probably exaggerates differences between layers. The slab's free faces can set its gap. The melt's height is fixed by an assumed volume for each oxide, which the added thickness mostly repeats.", "note": "This is one small glass. Its step scatters from glass to glass by 0.6 to 1.2 V, depending on the layer, so only the mean of many is a prediction. A state's shares are as the DFT code divides it among the atoms, and another division would give other shares.", "zero_of_the_shifts": "The blank only adds HfO₂ to HfO₂, which should shift nothing, yet its vacuum step lies 0.41 ± 0.05 V from that of the stack with no layer, for an unknown cause. So the zero of these shifts is unsure by about that much, and those from the blank were mostly more negative than the measured ones. This layer's mean shift is negative from the blank and positive from the stack with no layer, so the calculation doesn't show which way it moves a threshold.", "threshold_shift_of_all_cells_V": {"mean": -0.252, "standard_error": 0.07, "cells": 127, "mean_from_the_stack_with_no_layer": 0.148}, "r2SCAN": {"vacuum_step_hafnia_less_silica_eV": -1.73, "slab_gap_eV": 2.566, "highest_filled_state_shares": {"O": 0.93, "Si": 0.07, "Hf": 0.0, "Nb": 0.0, "Zr": 0.0}, "lowest_empty_state_shares": {"O": 0.31, "Si": 0.0, "Hf": 0.07, "Nb": 0.6, "Zr": 0.02}, "threshold_shift_V": -0.144, "largest_force_left_eV_per_angstrom": 0.198, "dopants": {"Nb": {"effective_coordination_number": 4.84, "oxygen_bond_angstrom": 1.931, "share_of_its_oxygens_on_Si": 0.03, "share_of_its_oxygens_on_Hf": 0.67}, "Zr": {"effective_coordination_number": 5.03, "oxygen_bond_angstrom": 2.053, "share_of_its_oxygens_on_Si": 0.27, "share_of_its_oxygens_on_Hf": 0.35}}, "Si_O_Si_bridges": 43, "oxygens_on_one_Si": 9, "O_O_bonds": 0}, "structure_from_the_learned_potentials": {"cell_angstrom": [10.5, 10.5, 31.0], "elements": "O O O O Si O O Si O Si O Si O O O O O Si Si O O Si Si Si O Si O O O Si O O O Si Si O O O Si O Si O O Si O Si O O Si O O O O O Si O O O O O O Si O Si Si O O O Si O O Si O O Hf O O O O O Hf O Hf Hf O O O Hf Hf O Hf Hf O O Hf Hf O O O O O O O O O Hf O O Hf Hf O O O O O O O Hf O O O Hf Hf Hf O Hf Hf O O O Hf O O O Hf O O O Hf O Hf O Hf O Nb Zr Nb O O O Nb O Zr O O O O Zr Nb O O O O Nb O Nb O Zr O O O O O O O Zr O O Zr O O O O", "tags": "111010101100111010101010011111110101000001110000000000011001110011110001112212122212112122222111111122121221212212112121112111222212211221112122111111111111111111111111111111111111111", "positions_angstrom": [[2.363, 5.423, 13.716], [7.668, 8.331, 9.671], [1.67, 1.869, 12.621], [5.884, 2.443, 5.576], [0.809, 2.742, 11.535], [0.564, 1.267, 5.491], [7.379, 1.508, 12.026], [8.22, 1.629, 8.376], [8.646, 5.973, 9.502], [4.808, 4.511, 10.25], [4.979, 0.571, 7.341], [3.121, 4.092, 7.759], [5.236, 7.63, 10.474], [0.497, 7.802, 9.811], [2.168, 6.802, 11.53], [8.508, 2.124, 5.336], [6.833, 9.307, 11.977], [9.2, 8.319, 5.953], [0.665, 7.143, 8.351], [8.0, 7.351, 5.347], [5.458, 0.457, 10.086], [5.835, 0.018, 8.594], [6.734, 8.042, 10.994], [1.862, 1.843, 8.853], [3.276, 1.653, 5.707], [4.439, 7.983, 9.066], [8.524, 2.118, 9.837], [3.561, 4.795, 9.22], [1.232, 4.298, 11.568], [1.428, 5.672, 12.418], [6.175, 5.255, 9.802], [0.655, 5.672, 7.975], [7.012, 6.582, 7.624], [7.559, 5.452, 10.616], [3.934, 6.487, 6.246], [3.025, 8.479, 9.669], [9.583, 1.3, 7.573], [5.411, 6.386, 5.552], [4.66, 1.943, 6.526], [0.157, 7.94, 5.304], [6.974, 6.236, 6.023], [9.803, 2.525, 12.096], [3.162, 1.625, 9.808], [8.366, 2.577, 11.355], [1.915, 0.639, 7.762], [9.534, 1.0, 5.969], [1.792, 3.168, 7.891], [2.84, 7.321, 5.387], [8.152, 7.243, 8.584], [7.395, 0.229, 8.188], [2.162, 9.77, 5.501], [4.149, 7.168, 7.687], [7.429, 4.682, 5.705], [3.195, 5.057, 6.471], [1.643, 8.293, 5.884], [4.346, 1.612, 12.276], [4.48, 4.86, 11.805], [9.048, 9.944, 5.702], [7.467, 2.858, 7.618], [7.35, 6.686, 11.678], [5.305, 2.978, 10.258], [7.72, 0.021, 12.634], [4.41, 3.12, 7.615], [1.981, 0.748, 6.116], [4.523, 1.645, 10.679], [0.764, 2.081, 10.04], [5.49, 8.989, 8.418], [5.846, 5.873, 17.141], [7.337, 3.072, 6.01], [9.196, 7.953, 7.556], [1.437, 8.235, 7.481], [1.825, 8.162, 10.712], [2.27, 5.584, 20.799], [5.779, 2.173, 17.394], [2.188, 0.441, 25.268], [0.436, 6.839, 25.692], [7.47, 3.149, 22.077], [2.192, 9.687, 23.684], [1.974, 1.435, 21.165], [5.689, 9.695, 23.68], [9.188, 0.442, 25.266], [5.689, 7.168, 23.881], [7.829, 1.567, 20.526], [5.688, 0.444, 25.265], [5.946, 7.734, 19.866], [2.963, 4.712, 17.072], [5.688, 1.918, 23.875], [4.846, 4.024, 17.202], [7.44, 8.281, 24.164], [7.439, 4.399, 25.637], [5.688, 5.694, 25.269], [0.44, 3.027, 24.166], [3.94, 4.398, 25.641], [0.311, 3.488, 22.041], [8.026, 9.623, 18.073], [0.584, 0.986, 19.703], [0.789, 6.846, 18.647], [8.985, 8.899, 19.836], [0.368, 8.519, 22.027], [10.291, 6.31, 15.76], [0.439, 4.397, 25.637], [9.189, 7.163, 23.871], [0.178, 3.984, 17.095], [7.442, 6.841, 25.691], [7.535, 8.232, 22.056], [7.44, 3.031, 24.163], [2.189, 7.16, 23.878], [0.166, 8.885, 14.451], [3.938, 8.279, 24.168], [9.088, 4.558, 21.552], [7.439, 9.649, 25.639], [0.437, 9.646, 25.635], [4.391, 0.214, 20.761], [2.189, 1.91, 23.876], [9.75, 0.644, 21.235], [6.621, 0.016, 19.384], [3.937, 6.84, 25.696], [1.101, 7.11, 20.52], [9.19, 1.913, 23.877], [2.398, 2.33, 15.862], [3.955, 3.369, 21.929], [2.072, 3.64, 21.159], [3.938, 3.03, 24.166], [4.839, 1.19, 18.938], [0.12, 0.932, 14.856], [2.649, 10.1, 21.588], [2.188, 5.69, 25.27], [5.688, 4.446, 23.682], [3.938, 1.59, 25.692], [3.94, 9.648, 25.641], [5.75, 4.04, 21.31], [7.438, 1.592, 25.69], [9.186, 9.69, 23.681], [0.773, 1.099, 17.643], [5.824, 9.275, 21.302], [9.19, 4.44, 23.68], [0.439, 1.588, 25.695], [1.15, 2.983, 19.373], [9.699, 6.738, 17.593], [7.378, 0.111, 21.81], [9.188, 5.693, 25.263], [8.978, 1.162, 18.869], [0.44, 8.276, 24.163], [2.191, 4.439, 23.685], [9.768, 7.296, 14.315], [6.262, 7.568, 15.938], [9.091, 9.344, 21.619], [8.013, 7.582, 14.774], [8.886, 3.324, 20.0], [1.788, 9.392, 16.469], [3.54, 9.876, 16.008], [4.784, 0.804, 15.24], [4.356, 5.222, 13.734], [3.595, 2.769, 18.525], [6.026, 2.452, 20.163], [1.529, 9.381, 11.69], [3.982, 8.545, 22.009], [3.453, 1.785, 14.054], [6.673, 6.212, 19.088], [7.921, 4.126, 11.44], [7.955, 2.825, 16.309], [9.294, 10.198, 12.448], [4.67, 3.709, 15.043], [0.132, 10.363, 16.317], [9.792, 8.744, 17.238], [1.904, 3.22, 17.394], [7.644, 7.539, 17.789], [0.677, 0.017, 13.077], [8.696, 0.327, 16.567], [7.283, 0.211, 14.159], [5.331, 4.824, 19.316], [1.563, 9.614, 20.019], [10.443, 6.261, 12.859], [4.342, 8.264, 15.837], [8.399, 5.23, 18.273], [9.023, 3.243, 17.861], [7.227, 5.496, 20.861], [9.981, 6.182, 20.988], [6.881, 1.088, 15.847], [2.629, 10.474, 14.239], [6.516, 9.611, 16.689], [5.572, 6.56, 14.355], [3.882, 10.438, 17.763]]}, "structure_after_r2SCAN": {"cell_angstrom": [10.5, 10.5, 31.0], "elements": "O O O O Si O O Si O Si O Si O O O O O Si Si O O Si Si Si O Si O O O Si O O O Si Si O O O Si O Si O O Si O Si O O Si O O O O O Si O O O O O O Si O Si Si O O O Si O O Si O O Hf O O O O O Hf O Hf Hf O O O Hf Hf O Hf Hf O O Hf Hf O O O O O O O O O Hf O O Hf Hf O O O O O O O Hf O O O Hf Hf Hf O Hf Hf O O O Hf O O O Hf O O O Hf O Hf O Hf O Nb Zr Nb O O O Nb O Zr O O O O Zr Nb O O O O Nb O Nb O Zr O O O O O O O Zr O O Zr O O O O", "tags": "111010101100111010101010011111110101000001110000000000011001110011110001112212122212112122222111111122121221212212112121112111222212211221112122111111111111111111111111111111111111111", "positions_angstrom": [[2.272, 5.149, 13.728], [7.656, 8.33, 9.668], [1.459, 1.374, 12.636], [5.884, 2.443, 5.576], [0.761, 2.406, 11.555], [0.564, 1.267, 5.491], [7.272, 1.539, 12.043], [8.22, 1.629, 8.376], [8.622, 5.962, 9.502], [4.787, 4.489, 10.223], [4.979, 0.571, 7.341], [3.121, 4.092, 7.759], [5.224, 7.571, 10.465], [0.433, 7.49, 9.688], [2.021, 6.46, 11.463], [8.508, 2.124, 5.336], [6.695, 9.306, 11.936], [9.2, 8.319, 5.953], [0.558, 7.065, 8.15], [8.0, 7.351, 5.347], [5.43, 0.465, 10.089], [5.835, 0.018, 8.594], [6.702, 8.025, 10.973], [1.862, 1.843, 8.853], [3.276, 1.653, 5.707], [4.401, 7.941, 9.085], [8.478, 2.099, 9.853], [3.548, 4.803, 9.198], [1.445, 3.869, 11.609], [1.385, 5.301, 12.382], [6.156, 5.242, 9.804], [0.457, 5.667, 7.57], [7.012, 6.582, 7.624], [7.539, 5.444, 10.613], [3.934, 6.487, 6.246], [2.958, 8.271, 9.729], [9.583, 1.3, 7.573], [5.411, 6.386, 5.552], [4.66, 1.943, 6.526], [0.157, 7.94, 5.304], [6.974, 6.236, 6.023], [9.74, 2.514, 12.088], [3.147, 1.673, 9.823], [8.304, 2.571, 11.363], [1.915, 0.639, 7.762], [9.534, 1.0, 5.969], [1.792, 3.168, 7.891], [2.84, 7.321, 5.387], [8.152, 7.243, 8.584], [7.395, 0.229, 8.188], [2.162, 9.77, 5.501], [4.149, 7.168, 7.687], [7.429, 4.682, 5.705], [3.195, 5.057, 6.471], [1.643, 8.293, 5.884], [4.213, 1.584, 12.3], [4.369, 4.803, 11.744], [9.048, 9.944, 5.702], [7.467, 2.858, 7.618], [7.36, 6.693, 11.682], [5.304, 2.962, 10.279], [7.574, 0.022, 12.588], [4.41, 3.12, 7.615], [1.981, 0.748, 6.116], [4.498, 1.643, 10.7], [0.715, 1.867, 10.016], [5.423, 9.001, 8.472], [5.453, 4.959, 17.179], [7.337, 3.072, 6.01], [9.196, 7.953, 7.556], [1.437, 8.235, 7.481], [1.71, 7.815, 10.647], [1.791, 4.464, 20.691], [5.124, 1.282, 17.346], [1.701, -0.693, 25.233], [-0.051, 5.705, 25.657], [6.981, 2.052, 22.052], [1.704, 8.554, 23.648], [1.526, 0.322, 21.056], [5.202, 8.561, 23.645], [8.7, -0.692, 25.231], [5.202, 6.034, 23.846], [7.338, 0.486, 20.454], [5.201, -0.689, 25.229], [5.55, 6.717, 19.816], [2.523, 3.73, 17.25], [5.201, 0.784, 23.839], [4.401, 3.167, 17.279], [6.952, 7.148, 24.129], [6.952, 3.265, 25.602], [5.201, 4.56, 25.234], [-0.047, 1.893, 24.131], [3.452, 3.264, 25.605], [-0.133, 2.38, 21.972], [7.686, 8.712, 17.992], [0.111, -0.158, 19.646], [0.287, 5.812, 18.602], [8.526, 7.866, 19.787], [-0.129, 7.407, 21.999], [10.152, 5.625, 15.607], [-0.049, 3.263, 25.602], [8.702, 6.029, 23.836], [-0.149, 2.962, 16.948], [6.954, 5.708, 25.656], [7.056, 7.128, 22.03], [6.952, 1.897, 24.128], [1.701, 6.026, 23.842], [-0.373, 8.287, 14.27], [3.45, 7.146, 24.132], [8.641, 3.474, 21.557], [6.952, 8.515, 25.604], [-0.05, 8.513, 25.599], [3.935, -0.957, 20.664], [1.701, 0.776, 23.841], [9.268, -0.446, 21.226], [6.229, -0.851, 19.169], [3.449, 5.706, 25.661], [0.639, 6.024, 20.474], [8.702, 0.779, 23.841], [2.246, 1.345, 15.979], [3.477, 2.285, 21.891], [1.625, 2.515, 21.027], [3.451, 1.897, 24.13], [4.338, 0.194, 18.908], [-0.086, 0.278, 14.923], [2.18, 8.992, 21.552], [1.701, 4.557, 25.234], [5.201, 3.312, 23.647], [3.451, 0.456, 25.657], [3.453, 8.514, 25.606], [5.282, 2.976, 21.282], [6.95, 0.458, 25.654], [8.699, 8.557, 23.646], [0.527, 0.013, 17.643], [5.322, 8.134, 21.323], [8.702, 3.306, 23.644], [-0.049, 0.454, 25.66], [0.434, 1.914, 19.298], [9.317, 5.874, 17.409], [6.86, -0.995, 21.708], [8.701, 4.559, 25.228], [8.642, 0.109, 18.855], [-0.048, 7.142, 24.128], [1.704, 3.305, 23.649], [9.468, 6.57, 14.208], [5.942, 6.674, 15.952], [8.606, 8.262, 21.578], [7.756, 6.686, 14.892], [8.305, 2.299, 19.985], [1.436, 8.463, 16.163], [3.191, 9.001, 15.809], [4.545, -0.078, 15.095], [4.137, 4.467, 13.656], [2.984, 1.746, 18.839], [5.527, 1.39, 20.155], [1.284, 8.985, 11.63], [3.49, 7.412, 21.982], [3.298, 1.144, 14.084], [6.341, 5.206, 19.063], [7.873, 4.125, 11.458], [7.462, 1.958, 16.649], [9.128, 10.193, 12.337], [4.21, 2.885, 15.008], [-0.22, 9.501, 16.19], [9.478, 7.87, 17.234], [1.499, 2.167, 17.442], [7.265, 6.621, 17.745], [0.47, -0.467, 13.055], [8.385, -0.55, 16.486], [7.136, 0.12, 14.122], [4.957, 3.801, 19.284], [1.106, 8.445, 20.018], [10.32, 5.691, 12.737], [4.056, 7.42, 15.556], [8.107, 4.357, 18.286], [8.768, 2.336, 17.989], [6.785, 4.444, 20.846], [9.543, 5.08, 20.983], [6.499, 0.286, 15.918], [2.368, 9.817, 14.11], [6.233, 8.72, 16.543], [5.48, 5.535, 14.416], [3.523, 9.455, 17.599]]}, "run_times": ["melt and quench of 2 cells with the learned potential PET-MAD, 64 runs (183 atoms): 2,606 to 5,944 s each on 4 vCPUs (AMD EPYC, Intel Xeon).", "r²SCAN relaxation, 127 runs (183 atoms): 111 to 763 s each on 16 vCPUs (AMD EPYC, Intel Xeon).", "HSE06 single point, 4 runs (183 atoms): 611 to 882 s each on 16 vCPUs (AMD EPYC, Intel Xeon)."]}